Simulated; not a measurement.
{"property": "core-level binding energies and their shifts (XPS)", "surface": "hydroxylated monoclinic HfO₂(-111), with 2.3 terminal OH and 2.3 bridging OH per nm²", "species": "Hf(OMe)4 (tetramethoxohafnium), adsorbed whole. Its Hf is bonded to 2 O of the surface; 2 of its O are each bonded to 1 Hf of the surface. It accepts 1 hydrogen bond. Within the slab 1 Hf–O bond opened and 1 Hf–O bond formed.", "structure_from": "r²SCAN+rVV10 in our DFT code relaxed it, after a search with a learned potential. It's the lowest structure found in which the adsorbate stays whole, and its reactions, which may lead lower, weren't searched for. In that functional it lies at -4.29 eV from the clean slab and the free adsorbate.", "series": ["Core levels after adsorption of compounds of Hf on hydroxylated monoclinic HfO₂(-111), with 2.3 terminal OH and 2.3 bridging OH per nm², changing the ligands", "Core levels after adsorption of Hf(OMe)4 on hydroxylated crystalline oxides, changing the oxide", "Core levels after adsorption of Hf(OMe)4 on the metals, nitrides and oxides that meet in selective deposition, changing the surface"], "slab": "The slab was cut from the bulk crystal, with 3 trilayers, of which the lowest is held. Water was split on it, at places that were sought with the learned potential PET-MAD and ranked in r²SCAN+rVV10. Its back has the same ending, which is held too. Here its cell has 24 H, 82 O, 37 Hf and 4 C in all, on 1.31 nm², which makes 0.76 of the added species per nm². A terminal OH can lean over to bridge two Hf at almost no change of energy, so an adsorbate can move it. On the like face of ZrO₂ every OH is bridging.", "definition": "A binding energy is the energy that takes one electron out of that atom's core shell, with the other electrons relaxed and the nuclei held, as in the main line of an X-ray photoelectron spectrum (XPS). It counts from the clean face's vacuum level, with the substrate's own lines held where they are on the clean face, as spectra are aligned in practice. A measured spectrum counts from the sample's Fermi level, and so lies several eV lower, so it's the distances between the lines here, the substrate's included, that compare with one. A shift is this line less the other, so that a positive one is a higher binding energy. Its initial-state part is the change in the depth of the shell's Kohn–Sham level without a hole, and its final-state part is the rest, which is negative where the hole is better screened. Satellites, multiplets and vibrations are left out.", "method": "Plane-wave PAW DFT in VASP 6.6.1, in r²SCAN, HSE06 and PBEsol, all on that one structure, with a cutoff of 450 eV, real-space projectors, Gaussian smearing of 0.05 eV, the Γ point, and the Coulomb kernel cut off across the vacuum. The PAW files are H, O, Hf_sv_GW and C. Each energy is the difference of two self-consistent total energies, with and without the hole (ΔSCF). The hole is spherical and has no spin, and the rest of the core is frozen. The runs have no spin. The electron leaves the slab. Our own classical correction turns the thin slab, with a hole in every cell, into a thick solid with one hole. It treats the hole as a charge in a layered dielectric (after Komsa and Pasquarello, Phys. Rev. Lett. 110, 095505, 2013), whose permittivity is the slab's own answer to a field in r²SCAN. With a hole the bands' fillings are held, with few or no empty bands, so VASP's warnings of too few bands and of their order are expected. The energy is minimised until a step gains under 3 meV, or for at most 16 steps (twice, if those still gain over 30), in PBEsol from the ground state's orbitals, and then in each other functional from the last one's. That aims at the state which grows out of the ground state, though where the hole pulls an empty level down, electrons can drift into it. Charges are Bader's, from critic2, and count the hole's own. They're only a rough guide to a shift, since a hole makes its atom's basin swell, and the border between two atoms of one element moves easily. So a species' gain of Bader electrons overstates what the hole draws from the slab, most of all where its atom is bonded to the surface. A bond here is a distance within about 0.4 Å of the sum of two covalent radii.", "scale": "The calculation gives only differences, so each functional is made to match one measured line of each element, which no shift depends on: Hf 4f7/2 at 14.2 eV from the Fermi level in hafnium (as given by the X-Ray Data Booklet), with HSE06 made to match r²SCAN on HfCl4 gas instead; O 1s at 539.9 eV in H2O gas (as given by Ozaki et al., 2016); C 1s at 290.84 eV in CH4 gas (as given by Wang and Chong, 2025). ", "known_errors": "Our lab check was on OH, water and small molecules on oxides, half of them on TiO₂. r²SCAN missed 14 measured shifts between two lines of one element in one sample by 0.30 eV on average, or 11% of their mean size (HSE06 by 0.31 eV and PBEsol by 0.29 eV), and by 1.1 at most, and had the right sign in 14 of the 14 of 0.2 eV or more. It missed 4 distances between lines of unlike elements by 0.34 eV on average, or 0.16% (HSE06 by 0.26 eV and PBEsol by 0.53 eV), and by 0.5 at most. That met our own marks. It had no case like this one, with such a species on this sort of substrate, so these values' errors may be larger. A transition metal's own line in a compound is less sure: r²SCAN missed 6 measured shifts of Ti, Cr, Fe and Co between gases by 0.45 eV on average, or 18% (HSE06 by 0.30 eV). The scale of Hf is set in a metallic crystal, and carries over to other materials less well. On such scales r²SCAN's binding energies of gases were off from measurements by -0.1 to +0.1 eV for Sn, -1.2 to -0.3 eV for Ti, -1.1 to -0.3 eV for Cr, +0.3 to +0.4 eV for Fe and +0.2 to +0.9 eV for Co (at most 0.3%), and no other element was tested. A distance between such a line and another element's has that error too, and shifts between like compounds should be surer. On the molecules by which we chose the PAW files, r²SCAN's shifts differed on average from those of all-electron PySCF, whose whole core relaxes, by 0.04 eV for Hf (2%; 3 molecules; 0.25 eV in the final-state part alone), 0.03 eV for O (2%; 8 molecules; 0.05 eV in the final-state part alone) and 0.05 eV for C (1%; 10 molecules; 0.03 eV in the final-state part alone). In tests on a few insulators and semiconductors, a line moved by 0.03 eV on average and 0.16 at most with the holes twice as far apart, at the same coverage (21 holes, in PBEsol); by 0.03 eV on average and 0.10 at most with a thicker slab (9 holes, in PBEsol); by 0.01 eV on average and 0.08 at most with a finer k-mesh (15 holes, in PBEsol); by 0.03 eV on average and 0.13 at most with a cutoff of 600 eV and exact projectors (9 holes, in r²SCAN). Between our thin slabs of one compound, the distance of the substrate's own lines from each other varies by up to about 0.4 eV (0.7 in SrTiO₃). No shift of a surface species from a free molecule was checked against measurements, and such a one also has the error of the face's vacuum level. The lines are for this coverage, and include the field of the species in the other cells. In three PBEsol tests outside metals, a quarter of the coverage moved a line by 0.14 to 0.37 eV, or 14 to 27% of the species' change to the vacuum level. A line also depends on its structure: bonds 0.02 Å shorter moved one molecule's Hf 4f by 0.22 eV.", "substrate": {"about": "Its own lines are of a hole on one atom near the clean slab's middle, which is only 5 Å under its outermost atoms, moved by their initial-state shifts to the mean of that element's atoms there.", "binding_energy_eV": {"Hf 4f7/2": {"r²SCAN": 21.33, "HSE06": 21.31, "PBEsol": 20.97}, "O 1s": {"r²SCAN": 535.2, "HSE06": 535.2, "PBEsol": 535.35}}, "standard_deviation_of_those_atoms'_levels_in_r²SCAN_eV": {"Hf": 0.05, "O": 0.21}, "electronic_permittivity_in_the_slab's_middle_in_r²SCAN": 4.5, "change_of_the_vacuum_level_from_the_clean_face's_in_r²SCAN_eV": -0.65}, "lines": [{"line": "Hf 4f7/2", "atom": "Hf1", "which_is": "Hf in Hf(OMe)4, bonded to 4 O, and to 2 O of the surface", "atoms_like_it_with_itself": 1, "bond_lengths_ang": {"O": [1.92, 2.04, 2.16, 2.17], "surface O": [2.06, 2.15]}, "height_over_the_clean_face's_outermost_heavy_atom_ang": 0.9, "binding_energy_eV": {"r²SCAN": 21.43, "HSE06": 21.44, "PBEsol": 21.06}, "shifts": [{"from": "the substrate's own line", "eV": {"r²SCAN": 0.11, "HSE06": 0.14, "PBEsol": 0.08}, "initial-state_part_in_r²SCAN_eV": -0.25, "final-state_part_in_r²SCAN_eV": 0.36}, {"from": "free Hf(OMe)4's Hf bonded to 4 O", "eV": {"r²SCAN": -0.1, "HSE06": -0.1, "PBEsol": -0.15}, "initial-state_part_in_r²SCAN_eV": 1.11, "final-state_part_in_r²SCAN_eV": -1.21}], "in_r²SCAN": {"bader_charge_without_and_with_the_hole_e": [2.64, 2.78], "species'_gain_of_bader_electrons_with_the_hole": 0.34, "correction_for_the_hole's_images_already_included_eV": 2.74}}, {"line": "O 1s", "atom": "O2", "which_is": "O in Hf(OMe)4, bonded to C and Hf, and to Hf of the surface", "atoms_like_it_with_itself": 2, "bond_lengths_ang": {"C": [1.42], "Hf": [2.17], "surface Hf": [2.13]}, "height_over_the_clean_face's_outermost_heavy_atom_ang": 0.5, "binding_energy_eV": {"r²SCAN": 536.5, "HSE06": 536.5, "PBEsol": 536.6}, "shifts": [{"from": "the substrate's own line", "eV": {"r²SCAN": 1.29, "HSE06": 1.3, "PBEsol": 1.25}, "initial-state_part_in_r²SCAN_eV": 0.45, "final-state_part_in_r²SCAN_eV": 0.84}, {"from": "free Hf(OMe)4's O bonded to C and Hf", "eV": {"r²SCAN": -0.39, "HSE06": -0.38, "PBEsol": -0.41}, "initial-state_part_in_r²SCAN_eV": 0.84, "final-state_part_in_r²SCAN_eV": -1.23}], "in_r²SCAN": {"bader_charge_without_and_with_the_hole_e": [-1.25, -0.74], "species'_gain_of_bader_electrons_with_the_hole": 0.22, "range_of_the_like_atoms'_initial-state_shifts_from_this_one_eV": [0.0, 0.31], "correction_for_the_hole's_images_already_included_eV": 2.67}}, {"line": "C 1s", "atom": "C3", "which_is": "C in Hf(OMe)4, bonded to 3 H and O", "atoms_like_it_with_itself": 4, "bond_lengths_ang": {"H": [1.09, 1.09, 1.1], "O": [1.42]}, "height_over_the_clean_face's_outermost_heavy_atom_ang": 1.5, "binding_energy_eV": {"r²SCAN": 291.16, "HSE06": 291.19, "PBEsol": 291.07}, "shifts": [{"from": "free Hf(OMe)4's C bonded to 3 H and O", "eV": {"r²SCAN": -0.82, "HSE06": -0.82, "PBEsol": -0.86}, "initial-state_part_in_r²SCAN_eV": 0.42, "final-state_part_in_r²SCAN_eV": -1.24}], "in_r²SCAN": {"bader_charge_without_and_with_the_hole_e": [0.48, -0.59], "species'_gain_of_bader_electrons_with_the_hole": 0.17, "range_of_the_like_atoms'_initial-state_shifts_from_this_one_eV": [-0.29, 0.46], "correction_for_the_hole's_images_already_included_eV": 2.77}}, {"line": "O 1s", "atom": "O4", "which_is": "O in Hf(OMe)4, bonded to C and Hf", "atoms_like_it_with_itself": 1, "bond_lengths_ang": {"C": [1.42], "Hf": [2.04]}, "hydrogen_bonds": ["accepted from O, 1.68 Å from the H"], "height_over_the_clean_face's_outermost_heavy_atom_ang": 1.1, "binding_energy_eV": {"r²SCAN": 536.01, "HSE06": 535.98, "PBEsol": 536.14}, "shifts": [{"from": "the substrate's own line", "eV": {"r²SCAN": 0.81, "HSE06": 0.78, "PBEsol": 0.79}, "initial-state_part_in_r²SCAN_eV": -0.08, "final-state_part_in_r²SCAN_eV": 0.89}, {"from": "free Hf(OMe)4's O bonded to C and Hf", "eV": {"r²SCAN": -0.88, "HSE06": -0.89, "PBEsol": -0.87}, "initial-state_part_in_r²SCAN_eV": 0.31, "final-state_part_in_r²SCAN_eV": -1.19}], "in_r²SCAN": {"bader_charge_without_and_with_the_hole_e": [-1.22, -0.71], "species'_gain_of_bader_electrons_with_the_hole": 0.18, "correction_for_the_hole's_images_already_included_eV": 2.76}}, {"line": "O 1s", "atom": "O5", "which_is": "O in Hf(OMe)4, bonded to C and Hf", "atoms_like_it_with_itself": 1, "bond_lengths_ang": {"C": [1.39], "Hf": [1.92]}, "height_over_the_clean_face's_outermost_heavy_atom_ang": 2.7, "binding_energy_eV": {"r²SCAN": 536.58, "HSE06": 536.53, "PBEsol": 536.7}, "shifts": [{"from": "the substrate's own line", "eV": {"r²SCAN": 1.38, "HSE06": 1.34, "PBEsol": 1.35}, "initial-state_part_in_r²SCAN_eV": 0.32, "final-state_part_in_r²SCAN_eV": 1.06}, {"from": "free Hf(OMe)4's O bonded to C and Hf", "eV": {"r²SCAN": -0.31, "HSE06": -0.34, "PBEsol": -0.31}, "initial-state_part_in_r²SCAN_eV": 0.71, "final-state_part_in_r²SCAN_eV": -1.02}], "in_r²SCAN": {"bader_charge_without_and_with_the_hole_e": [-1.23, -0.7], "species'_gain_of_bader_electrons_with_the_hole": 0.2, "correction_for_the_hole's_images_already_included_eV": 2.97}}, {"line": "Hf 4f7/2", "atom": "Hf6", "which_is": "surface Hf bonded to 6 O, and to O of the species", "atoms_like_it_with_itself": 2, "bond_lengths_ang": {"O": [2.03, 2.14, 2.15, 2.15, 2.18, 2.2], "species O": [2.12]}, "height_over_the_clean_face's_outermost_heavy_atom_ang": -2.0, "binding_energy_eV": {"r²SCAN": 21.37, "HSE06": 21.38, "PBEsol": 21.0}, "shifts": [{"from": "the substrate's own line", "eV": {"r²SCAN": 0.05, "HSE06": 0.07, "PBEsol": 0.02}, "initial-state_part_in_r²SCAN_eV": -0.01, "final-state_part_in_r²SCAN_eV": 0.06}], "in_r²SCAN": {"bader_charge_without_and_with_the_hole_e": [2.65, 2.79], "range_of_the_like_atoms'_initial-state_shifts_from_this_one_eV": [0.0, 0.05], "correction_for_the_hole's_images_already_included_eV": 2.41}}, {"line": "O 1s", "atom": "O7", "which_is": "surface O bonded to 3 Hf, and to Hf of the species", "atoms_like_it_with_itself": 1, "bond_lengths_ang": {"Hf": [2.18, 2.2, 2.31], "species Hf": [2.15]}, "height_over_the_clean_face's_outermost_heavy_atom_ang": -1.3, "binding_energy_eV": {"r²SCAN": 535.34, "HSE06": 535.37, "PBEsol": 535.47}, "shifts": [{"from": "the substrate's own line", "eV": {"r²SCAN": 0.14, "HSE06": 0.18, "PBEsol": 0.12}, "initial-state_part_in_r²SCAN_eV": 0.01, "final-state_part_in_r²SCAN_eV": 0.13}], "in_r²SCAN": {"bader_charge_without_and_with_the_hole_e": [-1.35, -0.82], "correction_for_the_hole's_images_already_included_eV": 2.49}}, {"line": "O 1s", "atom": "O8", "which_is": "surface O bonded to H and Hf, and to Hf of the species", "atoms_like_it_with_itself": 1, "bond_lengths_ang": {"H": [0.97], "Hf": [2.21], "species Hf": [2.06]}, "hydrogen_bonds": ["donated to O, 2.08 Å from the H"], "height_over_the_clean_face's_outermost_heavy_atom_ang": 0.3, "binding_energy_eV": {"r²SCAN": 536.55, "HSE06": 536.54, "PBEsol": 536.56}, "shifts": [{"from": "the substrate's own line", "eV": {"r²SCAN": 1.35, "HSE06": 1.35, "PBEsol": 1.22}, "initial-state_part_in_r²SCAN_eV": 0.31, "final-state_part_in_r²SCAN_eV": 1.04}], "in_r²SCAN": {"bader_charge_without_and_with_the_hole_e": [-1.34, -0.82], "correction_for_the_hole's_images_already_included_eV": 2.61}}, {"line": "Hf 4f7/2", "atom": "Hf9", "which_is": "surface Hf bonded to 7 O", "atoms_like_it_with_itself": 1, "bond_lengths_ang": {"O": "2.05 to 2.28"}, "height_over_the_clean_face's_outermost_heavy_atom_ang": -1.8, "binding_energy_eV": {"r²SCAN": 21.35, "HSE06": 21.34, "PBEsol": 20.98}, "shifts": [{"from": "the substrate's own line", "eV": {"r²SCAN": 0.02, "HSE06": 0.03, "PBEsol": 0.01}, "initial-state_part_in_r²SCAN_eV": -0.06, "final-state_part_in_r²SCAN_eV": 0.08}], "in_r²SCAN": {"bader_charge_without_and_with_the_hole_e": [2.66, 2.82], "correction_for_the_hole's_images_already_included_eV": 2.4}}], "agreement_of_the_functionals": {"shifts_whose_sign_they_agree_on": 9, "shifts_whose_sign_they_disagree_on": 0, "other_shifts_within_0.1_eV_of_zero_in_one_or_more": 4, "their_mean_span": "0.05 eV, or 8% of the shifts' mean size"}, "clean_face's_top_atoms'_binding_energies_in_r²SCAN_eV": ["O bonded to H and Hf, 0.0 Å deep: 535.96", "Hf bonded to 7 O, 1.9 Å deep: 21.28", "Hf bonded to 7 O, 2.2 Å deep: 21.59", "O bonded to H and 2 Hf, 0.6 Å deep: 536.22", "O bonded to 3 Hf, 1.3 Å deep: 534.75", "O bonded to 3 Hf, 1.2 Å deep: 535.15", "Hf bonded to 6 O, 1.9 Å deep: 21.52", "O bonded to 4 Hf, 2.8 Å deep: 535.51", "O bonded to 3 Hf, 2.0 Å deep: 534.75", "O bonded to 3 Hf, 1.7 Å deep: 535.11", "O bonded to 3 Hf, 3.2 Å deep: 535.19"], "structure": {"about": "In Å, with z along the outward normal. The atoms with lines are numbered, and the rest of the species and the slab's nearest atoms follow.", "cell_ang": [[11.87, 0.0, 0.0], [-4.945, 11.033, 0.0], [0.0, 0.0, 26.0]], "atoms": ["Hf1 0.00 0.00 0.00", "O2 0.77 2.00 -0.33", "C3 1.02 3.03 0.62", "O4 -1.49 -1.38 0.24", "O5 0.46 0.17 1.86", "Hf6 -1.74 0.71 -2.88", "O7 0.25 0.22 -2.12", "O8 1.22 -1.57 -0.54", "Hf9 0.79 -1.83 -2.69", "C -1.31 -2.54 1.03", "H -0.45 -3.12 0.68", "H -1.15 -2.28 2.08", "H -2.20 -3.17 0.95", "C 1.13 0.32 3.07", "H 2.03 0.93 2.95", "H 0.48 0.80 3.81", "H 1.43 -0.65 3.47", "C -2.85 1.34 0.04", "O -1.76 0.98 -0.78", "H -3.23 2.32 -0.27", "H -2.54 1.42 1.09", "H -3.65 0.59 -0.02", "H 0.29 3.84 0.49", "H 0.95 2.63 1.63", "H 2.03 3.44 0.48", "H 2.02 -2.04 -0.26", "H -2.68 -1.85 -0.84", "O -3.67 0.15 -2.67", "O 0.81 -2.02 -4.74", "O 1.90 -3.60 -2.80", "O 2.80 -1.19 -2.77", "O -0.48 -3.40 -2.05", "Hf 1.29 2.27 -2.39", "O -1.29 -1.30 -3.47", "O -0.46 2.27 -3.64", "O -2.84 2.55 -2.78", "O -2.09 0.68 -5.05", "O 0.20 4.16 -2.04", "H 3.60 2.10 -1.06", "O 4.30 3.80 -0.82", "O -3.29 -2.31 -1.49", "O 3.10 1.40 -1.53", "O 2.24 1.26 -3.96", "O 3.56 -3.33 -0.81", "Hf -4.84 1.94 -2.79", "O 2.31 -5.96 -1.48", "O -6.05 0.37 -2.04", "O -5.25 3.95 -2.17", "H 5.13 3.78 -0.33"]}, "run_times": ["the ground state of a slab in VASP, in PBEsol and then r²SCAN and then HSE06, with its answer to a field (147 atoms): 3,720 s on 16 vCPUs (Intel Xeon).", "a core hole of a slab in VASP, in PBEsol and then r²SCAN and then HSE06, 9 runs (147 atoms): 2,246 to 3,260 s each on 16 vCPUs (AMD EPYC, Intel Xeon)."]}